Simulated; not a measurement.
{"formula": "CsYbGaS3", "space_group": "Cmcm", "property": "orbital make-up of the electronic states", "method": {"name": "r²SCAN+rVV10, with Löwdin's projections of the states", "program": "our DFT code", "known_error": "In our tests on 61 crystals, our DFT code and VASP agreed within 0.05 eV on a centre and 1 point on a share nine times in ten, but another choice of orbitals often changes a share by 10 to 60% of itself, and typically moves a centre by 0.1 eV, or by 0.3 for an early metal's d and 0.7 for a metal's p."}, "notes": ["Our DFT code projects the states on free atoms' orbitals, made orthogonal by Löwdin's method, and our own script averages over energy, so counts and shares are approximate.", "A shell's centre is the mean energy of the middle 80% of its filled states, over all its element's atoms, and its marks are the means around their 10% and 90% points. Its count includes its share of the bonds, so a formally empty shell has one too.", "Densities of states are of both spins, and are converged to about 5%, except beside narrow peaks and in dips. Those at the Fermi level are averaged over about 0.1 eV, so beside a steep edge they take in its tail.", "The empty d shell of Cs isn't projected on, though those of Ca, Sr and Ba are. So the other atoms' figures take in part of that weight, and can read up to about a fifth higher than they would beside one of those three.", "The rest of the states lies in shells that aren't named, such as most elements' outer s, or in no orbital, as between the atoms. Most metals' empty p shells aren't projected on, so their neighbours' counts and shares take in part of that weight.", "The d shell of Yb is wide enough to take in part of the neighbours' states, so its weight in the filled states and at the Fermi level can be too high.", "These states are calculated without spin–orbit coupling, which would split Cs 5p and Yb 4f.", "The remaining notes are on the crystal's structure and ground state.", "r²SCAN binds trivalent Yb too weakly, by about 0.6 eV for each Yb atom beyond its usual error, and divalent YbCl₂ by 0.4, in our tests against measurement."], "caution": "The crystal's structure or ground state is in some doubt; see the notes after the results.", "structure": {"cell": {"a": 4.027, "b": 15.313, "c": 10.621}, "sites": [["Cs", "4c", 0, 0.2632, 0.25], ["Yb", "4a", 0, 0, 0], ["Ga", "4c", 0, 0.5407, 0.25], ["S", "4c", 0, 0.9523, 0.25], ["S", "8f", 0, 0.3831, 0.569]], "relaxed_in": "r²SCAN+rVV10", "starting_structure": "a calculated one from the Open Quantum Materials Database"}, "values": {"filled_shells": {"Cs 5p": {"electrons_per_atom": 6.0, "centre_eV": -10.07, "lower_mark_eV": -10.4, "upper_mark_eV": -9.7}, "Yb 5d": {"electrons_per_atom": 1.6, "centre_eV": null, "lower_mark_eV": null, "upper_mark_eV": -3.5}, "Yb 4f": {"electrons_per_atom": 13.8, "centre_eV": -0.38, "lower_mark_eV": -0.6, "upper_mark_eV": -0.2}, "Ga 4s": {"electrons_per_atom": 0.9, "centre_eV": -9.32, "lower_mark_eV": -15.2, "upper_mark_eV": -5.0}, "Ga 4p": {"electrons_per_atom": 1.7, "centre_eV": null, "lower_mark_eV": null, "upper_mark_eV": -3.9}, "S 3p": {"electrons_per_atom": 4.7, "centre_eV": -4.27, "lower_mark_eV": -6.4, "upper_mark_eV": -3.1}}, "states_at_the_fermi_level_per_eV_per_atom": null, "mean_states_per_eV_per_atom_in_ranges_from_the_fermi_level": {"−1.5 to 0 eV": 1.56, "−0.3 to 0 eV": 2.3, "0 to 0.3 eV": 0.2, "0 to 1.5 eV": 0.2}, "shares_at_the_fermi_level_percent": {"Yb 4f": 84, "S 3p": 4, "Ga 4s": 4, "Ga 4p": 3, "Yb 5d": 1, "the rest": 3}, "states_at_the_fermi_level_per_eV_per_atom_of_its_element": null}, "ground_state": {"method": "r²SCAN+rVV10", "program": "our DFT code", "energy_above_hull_meV_per_atom": 72, "magnetic_order": "ferromagnetic", "kind_of_order_is_decided_in_this_method": false}, "notes_on_the_results": {"notes": ["Part of Yb 5d lies far down, among the s bands, which pull its lower mark down to −14.4 eV, and can pull its centre too, which comes out at −7.10 eV, so neither is given as a value.", "Part of Ga 4p lies far down, among the s bands, which pull its lower mark down to −14.3 eV, and can pull its centre too, which comes out at −7.72 eV, so neither is given as a value.", "Energies are from the Fermi level, and states are counted down to −12 eV, or −17 for Cs 5p, Yb 5d, Ga 4s, Ga 4p and S 3p. A shell may have gaps between its marks, so its centre is a mean and needn't be a level. Weight in a distant band can pull a mark far out, and the centre too.", "No value is given for the states at the Fermi level, since the states vary too steeply with energy there for an average to describe them.", "Within 1.5 eV of the Fermi level the density of states, per eV and atom and averaged over about 0.1 eV, is highest (6.28) at −0.40 eV. It stays above half of that from −0.53 to −0.23 eV. Unaveraged, it is under 0.002, as in a gap or a very light band, from about −2.78 to −0.73 eV.", "The remaining notes are on the crystal's structure and ground state.", "The magnetic order is undecided, since the lowest states are too close to rank with confidence. DFT often gives a metal weak moments that the real one lacks, so this one's may not be real.", "r²SCAN puts ytterbium's filled 4f states too high, which often closes a gap, and then makes its magnetic order unreliable. In that functional the crystal's electrons nearly fill whole bands, so the real one may well be a semiconductor.", "Its moment on Yb probably comes from its 4f states lying too high, since divalent Yb has none."]}, "run_times": {"this_property": ["Our DFT code, r²SCAN+rVV10 single point with density of states (12 atoms, 324 k-points, 2,023-point k-mesh for the density of states, spin-polarised): 4.0 min on 16 vCPUs (Intel Xeon)."]}}